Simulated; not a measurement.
{"material": "amorphous SiO₂/largely crystalline HfO₂ with an oxide layer of Ba, at 3.6×10¹⁴ cations/cm²", "family": "thinner and thicker dipole layers between amorphous silica and largely crystalline hafnia", "design": {"dopant": "Ba", "codopant": null, "share": 50, "cations": 4}, "added_cations_1e14_per_cm2": {"Ba": 3.63}, "method": "Learned potentials made this structure. NEP89 quenched the two films, and PET-MAD relaxed them, and then, with every mass set to 25 u, melted the middle of the stack at 5000 K, held it at 3200 K for 4.5 ps, cooled it to 1400 K in 9 ps and then to 100 K, and relaxed it. r²SCAN at 500 eV (PAW, Γ point, dipole correction) then relaxed it for up to 12 steps, towards 0.12 eV/Å. Atoms tagged 0 stayed where the potentials put them, and those tagged 2 moved as one body. The undoped stacks' and crystalline oxides' values were calculated beforehand in the DFT code, with the same PAW files. A threshold shift is the vacuum step of a blank, which is the same stack with a layer of HfO₂, less this stack's. The blank's layer has as many cations as this one. What HSE06 adds to the blank is taken from a blank with eight. No cell was tested for whether bonds still join the silica to the hafnia.", "check_against_measurements": "At this dose the method failed its check. With La, Al and Y, mean shifts from the blank were 0.165 V off, where predicting no shift gives 0.166, though the three came out in the measured order. From the stack with no layer, which wasn't the check's zero, they were 0.05 V off. The measured values were interpolated or scaled from other doses, and the other elements and quantities are unchecked at this one. No measured shift was compared for Ba.", "limits": "There is no silicon channel, gate metal or fixed charge, and the layer was put at the interface by hand. The potentials have no explicit long-range electrostatics. PET-MAD's energies favour large dipoles more than r²SCAN's do, so it probably exaggerates differences between layers. The slab's free faces can set its gap. The melt's height is fixed by an assumed volume for each oxide, which the added thickness mostly repeats.", "note": "This is one small glass. Its step scatters from glass to glass by 0.6 to 1.2 V, depending on the layer, so only the mean of many is a prediction. A state's shares are as the DFT code divides it among the atoms, and another division would give other shares.", "zero_of_the_shifts": "The blank only adds HfO₂ to HfO₂, which should shift nothing, yet its vacuum step lies 0.21 ± 0.05 V from that of the stack with no layer, for an unknown cause. So the zero of these shifts is unsure by about that much, and those from the blank were mostly more negative than the measured ones.", "threshold_shift_of_all_cells_V": {"mean": -0.871, "standard_error": 0.087, "cells": 127, "mean_from_the_stack_with_no_layer": -0.658}, "r2SCAN": {"vacuum_step_hafnia_less_silica_eV": -0.728, "slab_gap_eV": 4.204, "highest_filled_state_shares": {"O": 0.91, "Si": 0.0, "Hf": 0.05, "Ba": 0.03}, "lowest_empty_state_shares": {"O": 0.38, "Si": 0.0, "Hf": 0.62, "Ba": 0.0}, "threshold_shift_V": -0.686, "largest_force_left_eV_per_angstrom": 0.116, "dopants": {"Ba": {"effective_coordination_number": 5.55, "oxygen_bond_angstrom": 2.714, "share_of_its_oxygens_on_Si": 0.38, "share_of_its_oxygens_on_Hf": 0.67}}, "Si_O_Si_bridges": 47, "oxygens_on_one_Si": 3, "O_O_bonds": 0}, "structure_from_the_learned_potentials": {"cell_angstrom": [10.5, 10.5, 28.0], "elements": "O O O O O Si Si Si Si O Si Si O O O O O O O O Si Si O O Si Si O O O O Si O O Si Si O O Si O O Si Si Si Si O Si O O O O O O Si Si O O O Si O O O O O Si O O O O O Si O O Hf O Hf Hf Hf Hf O O O O O O O O O O O Hf O O O O O O O O O O O O O O Hf Hf Hf O O O O O Hf Hf Hf O O O O O Hf Hf Hf Hf Hf Hf O Hf O Hf Hf O O O O O Hf Hf O O Hf O O O Ba Ba Ba Ba O O O O", "tags": "01101001111001001110010101100011110000111111101110000111000000000011100122111121112121122122212112121221121221212121121212212222112211112122211211111111", "positions_angstrom": [[1.5, 6.109, 8.63], [9.97, 2.068, 11.889], [10.42, 9.866, 11.907], [9.453, 1.032, 5.304], [9.842, 7.333, 12.11], [4.208, 8.184, 6.309], [9.647, 2.476, 6.098], [8.732, 6.07, 11.413], [0.451, 8.352, 11.479], [3.754, 9.368, 10.622], [7.954, 3.952, 9.536], [3.072, 6.487, 8.497], [7.533, 4.379, 8.0], [9.618, 4.774, 12.144], [8.498, 3.562, 5.685], [2.8, 2.696, 7.623], [2.405, 1.666, 9.984], [1.387, 3.655, 11.361], [4.714, 7.497, 12.254], [9.347, 2.106, 7.662], [7.524, 4.675, 6.413], [10.267, 3.554, 11.243], [7.769, 8.031, 7.742], [3.91, 3.095, 11.852], [6.704, 9.218, 7.772], [0.154, 6.96, 8.987], [7.437, 6.733, 12.432], [3.265, 4.152, 5.538], [8.193, 6.123, 6.029], [9.105, 8.671, 5.502], [2.477, 2.372, 11.479], [6.412, 2.568, 12.595], [9.383, 0.504, 9.764], [6.806, 1.629, 11.332], [9.963, 10.041, 5.815], [0.976, 9.902, 5.296], [5.645, 8.907, 6.587], [2.952, 1.328, 8.487], [5.602, 0.623, 11.031], [2.138, 1.375, 12.642], [5.858, 6.516, 12.963], [3.505, 7.878, 11.228], [9.52, 0.601, 11.351], [5.055, 3.449, 12.958], [9.512, 6.288, 9.899], [2.338, 2.895, 6.066], [7.98, 0.606, 11.924], [3.517, 6.771, 10.047], [7.564, 5.09, 10.614], [3.351, 7.867, 7.662], [0.69, 3.065, 5.934], [9.98, 10.101, 7.437], [4.397, 5.188, 6.176], [4.926, 10.213, 9.891], [5.941, 9.16, 9.21], [5.386, 5.003, 12.707], [5.934, 4.643, 5.973], [2.359, 10.478, 5.911], [3.961, 5.355, 7.745], [3.424, 9.337, 5.489], [2.252, 0.192, 7.543], [2.692, 1.472, 5.316], [4.458, 0.77, 8.751], [8.807, 7.499, 6.635], [10.143, 7.243, 7.498], [4.354, 6.725, 5.562], [0.581, 8.28, 9.86], [9.56, 3.612, 9.788], [7.222, 2.535, 10.04], [9.003, 0.622, 8.219], [7.481, 0.161, 7.789], [2.014, 8.023, 12.014], [3.918, 5.015, 22.276], [5.068, 3.264, 22.7], [7.867, 8.273, 18.567], [5.054, 3.288, 16.545], [0.23, 6.963, 17.329], [0.345, 10.267, 17.146], [10.318, 3.274, 22.704], [4.131, 10.218, 18.723], [4.012, 6.763, 18.36], [1.535, 3.229, 19.037], [2.626, 3.272, 22.651], [10.282, 6.792, 15.462], [5.388, 5.016, 20.887], [6.381, 5.005, 16.924], [9.018, 6.46, 18.279], [5.387, 8.517, 20.884], [10.314, 10.273, 22.699], [5.626, 10.179, 16.904], [7.873, 10.272, 22.65], [7.915, 8.521, 20.693], [5.389, 1.519, 20.882], [9.535, 1.244, 17.622], [2.623, 10.269, 22.647], [9.544, 8.804, 17.64], [9.025, 3.584, 18.292], [2.667, 1.524, 20.692], [3.83, 5.095, 16.439], [2.665, 8.523, 20.687], [10.317, 3.266, 15.466], [5.065, 10.268, 22.697], [5.063, 6.766, 22.699], [6.618, 3.296, 19.148], [5.148, 6.741, 16.532], [1.253, 10.274, 21.174], [2.996, 1.428, 18.508], [7.916, 5.02, 20.695], [10.314, 6.77, 22.7], [4.252, 8.671, 16.562], [7.871, 6.774, 22.65], [6.731, 8.106, 16.971], [6.507, 3.268, 21.175], [7.824, 1.779, 18.51], [1.257, 3.274, 21.176], [4.286, 1.29, 16.691], [6.645, 6.737, 19.153], [7.918, 1.523, 20.694], [7.002, 10.291, 18.691], [7.875, 3.271, 22.652], [2.79, 5.045, 18.416], [3.916, 8.517, 22.273], [9.166, 8.521, 22.278], [7.596, 5.013, 18.553], [6.503, 6.768, 21.175], [9.169, 5.02, 22.279], [2.622, 6.773, 22.643], [3.921, 1.518, 22.275], [1.538, 6.807, 19.038], [0.242, 3.082, 17.345], [6.504, 10.269, 21.174], [0.138, 8.523, 20.888], [1.155, 5.03, 17.169], [6.78, 2.107, 16.851], [1.537, 10.287, 19.016], [3.955, 3.295, 18.296], [9.17, 1.523, 22.279], [2.987, 8.547, 18.513], [0.139, 1.526, 20.888], [2.667, 5.018, 20.69], [1.252, 6.772, 21.172], [1.602, 8.549, 17.016], [6.712, 10.282, 15.333], [0.137, 5.022, 20.886], [8.396, 8.321, 14.624], [8.411, 1.682, 14.716], [2.522, 0.032, 14.544], [1.083, 5.039, 14.299], [10.457, 10.29, 15.243], [4.761, 3.162, 14.518], [1.623, 1.48, 16.99], [5.809, 6.853, 14.554]]}, "structure_after_r2SCAN": {"cell_angstrom": [10.5, 10.5, 28.0], "elements": "O O O O O Si Si Si Si O Si Si O O O O O O O O Si Si O O Si Si O O O O Si O O Si Si O O Si O O Si Si Si Si O Si O O O O O O Si Si O O O Si O O O O O Si O O O O O Si O O Hf O Hf Hf Hf Hf O O O O O O O O O O O Hf O O O O O O O O O O O O O O Hf Hf Hf O O O O O Hf Hf Hf O O O O O Hf Hf Hf Hf Hf Hf O Hf O Hf Hf O O O O O Hf Hf O O Hf O O O Ba Ba Ba Ba O O O O", "tags": "01101001111001001110010101100011110000111111101110000111000000000011100122111121112121122122212112121221121221212121121212212222112211112122211211111111", "positions_angstrom": [[1.5, 6.109, 8.63], [10.079, 2.115, 11.781], [10.493, 9.894, 11.85], [9.453, 1.032, 5.304], [9.916, 7.342, 12.028], [4.208, 8.184, 6.309], [9.647, 2.476, 6.098], [8.766, 6.087, 11.336], [0.505, 8.378, 11.433], [3.728, 9.423, 10.567], [8.0, 3.929, 9.504], [3.072, 6.487, 8.497], [7.533, 4.379, 8.0], [9.674, 4.806, 12.06], [8.498, 3.562, 5.685], [2.8, 2.696, 7.623], [2.367, 1.67, 9.953], [1.453, 3.775, 11.221], [4.78, 7.623, 12.145], [9.347, 2.106, 7.662], [7.524, 4.675, 6.413], [10.339, 3.612, 11.149], [7.769, 8.031, 7.742], [4.012, 3.201, 11.57], [6.704, 9.218, 7.772], [0.173, 6.984, 8.972], [7.492, 6.835, 12.239], [3.265, 4.152, 5.538], [8.193, 6.123, 6.029], [9.105, 8.671, 5.502], [2.539, 2.5, 11.368], [6.467, 2.674, 12.443], [9.419, 0.484, 9.741], [6.869, 1.636, 11.271], [9.963, 10.041, 5.815], [0.976, 9.902, 5.296], [5.645, 8.907, 6.587], [2.952, 1.328, 8.487], [5.672, 0.601, 11.019], [2.247, 1.593, 12.601], [5.933, 6.624, 12.799], [3.53, 7.928, 11.167], [9.604, 0.639, 11.311], [5.107, 3.58, 12.722], [9.489, 6.334, 9.83], [2.338, 2.895, 6.066], [8.066, 0.663, 11.897], [3.536, 6.783, 10.03], [7.61, 5.044, 10.591], [3.351, 7.867, 7.662], [0.69, 3.065, 5.934], [9.98, 10.101, 7.437], [4.397, 5.188, 6.176], [4.949, 10.226, 9.88], [5.941, 9.147, 9.206], [5.435, 5.133, 12.479], [5.934, 4.643, 5.973], [2.359, 10.478, 5.911], [3.961, 5.355, 7.745], [3.424, 9.337, 5.489], [2.252, 0.192, 7.543], [2.692, 1.472, 5.316], [4.458, 0.77, 8.751], [8.807, 7.499, 6.635], [10.143, 7.243, 7.498], [4.354, 6.725, 5.562], [0.636, 8.304, 9.814], [9.619, 3.647, 9.703], [7.3, 2.479, 9.944], [9.003, 0.622, 8.219], [7.481, 0.161, 7.789], [2.061, 8.039, 11.973], [4.023, 5.232, 21.86], [5.173, 3.481, 22.285], [8.016, 8.486, 18.177], [5.174, 3.485, 16.254], [0.354, 7.203, 16.926], [0.453, 10.492, 16.724], [10.423, 3.491, 22.289], [4.242, 10.44, 18.383], [4.113, 6.981, 18.075], [1.637, 3.45, 18.629], [2.731, 3.489, 22.235], [10.37, 7.006, 15.085], [5.493, 5.232, 20.471], [6.549, 5.162, 16.548], [9.143, 6.688, 17.882], [5.492, 8.734, 20.468], [10.419, 10.49, 22.284], [5.786, 10.41, 16.547], [7.977, 10.488, 22.234], [8.019, 8.738, 20.277], [5.494, 1.735, 20.466], [9.635, 1.47, 17.159], [2.728, 10.486, 22.231], [9.685, 9.031, 17.263], [9.16, 3.782, 17.892], [2.772, 1.741, 20.276], [3.987, 5.328, 16.156], [2.77, 8.739, 20.272], [10.451, 3.519, 15.069], [5.17, 10.484, 22.281], [5.168, 6.982, 22.283], [6.742, 3.512, 18.73], [5.338, 6.944, 16.359], [1.358, 10.49, 20.758], [3.101, 1.632, 18.122], [8.021, 5.236, 20.279], [10.419, 6.987, 22.285], [4.398, 8.866, 16.274], [7.976, 6.991, 22.234], [6.902, 8.393, 16.572], [6.612, 3.485, 20.759], [7.966, 1.993, 18.129], [1.361, 3.491, 20.76], [4.388, 1.486, 16.357], [6.733, 6.943, 18.69], [8.023, 1.74, 20.278], [7.151, 10.507, 18.303], [7.98, 3.488, 22.236], [2.891, 5.264, 18.038], [4.021, 8.734, 21.857], [9.271, 8.737, 21.862], [7.764, 5.216, 18.164], [6.607, 6.984, 20.76], [9.274, 5.237, 21.863], [2.727, 6.989, 22.227], [4.026, 1.734, 21.86], [1.638, 7.038, 18.628], [0.377, 3.299, 16.928], [6.609, 10.486, 20.759], [0.242, 8.739, 20.472], [1.281, 5.256, 16.765], [6.874, 2.245, 16.495], [1.638, 10.5, 18.605], [4.065, 3.499, 17.962], [9.275, 1.74, 21.863], [3.099, 8.78, 18.118], [0.244, 1.743, 20.472], [2.772, 5.234, 20.274], [1.356, 6.988, 20.756], [1.735, 8.786, 16.577], [6.708, 10.512, 14.892], [0.242, 5.238, 20.47], [8.476, 8.574, 14.297], [8.571, 1.915, 14.446], [2.795, 0.119, 14.349], [1.274, 5.298, 13.968], [10.528, 10.494, 14.849], [4.734, 3.332, 14.258], [1.74, 1.69, 16.58], [5.925, 6.98, 14.363]]}, "run_times": ["melt and quench of 2 cells with the learned potential PET-MAD, 64 runs (152 atoms): 2,449 to 5,325 s each on 4 vCPUs (AMD EPYC, Intel Xeon).", "r²SCAN relaxation, 127 runs (152 atoms): 85 to 1,193 s each on 16 vCPUs (AMD EPYC, Intel Xeon).", "HSE06 single point, 4 runs (152 atoms): 328 to 542 s each on 16 vCPUs (AMD EPYC)."]}